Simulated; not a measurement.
{"step": "Si• + H₂ → Si–H + H", "site": "a dangling bond on Si, backed by three O", "place": "6.1 Å into the amorphous SiO₂ from interface 1, Si(110) under nitrided SiO₂", "stack": "nitrided SiO₂ on Si(110)", "series": ["the step X• + H₂ → X–H + H (X is the site's own atom), at the dangling bonds in a stack of nitrided SiO₂ on Si(110)", "X• + H₂ → X–H + H (X is the site's own atom), at the dangling bond that H133 leaves in a stack of nitrided SiO₂ on Si(110), and in stacks of the same bonding, by the channel's share of Ge"], "model": "The clean cell has 235 atoms and is 10.9 × 11.5 Å in the plane. It repeats 19 Å of Si and 13 Å of amorphous SiO₂, with no vacuum. In the plane the Si has r²SCAN's lattice constant (a = 5.444 Å). The film is one small, fully bonded network of about 2.3 g/cm³, which stands in for the glass. It has five N atoms near interface 1 and three near interface 2, but its band edges and permittivity are taken as the pure oxide's. The channel's atoms with one, two and three bonds to O or N number 11, 0 and 0 at interface 1, and 10, 0 and 1 at interface 2. The cell is one of 48 networks that were annealed by switching bonds under a model of springs, with four H atoms on chosen sorts of site. The learned potential PET-MAD relaxed the lowest, and r²SCAN chose among eight for a low energy, a clean gap, a small field in the channel and a usual density. The cell was aged until 47 anneals and pushes with PET-MAD proposed nothing that r²SCAN put 0.01 eV lower. r²SCAN then relaxed its atoms and its period. A real interface has many local structures, and this is only one.", "method": "Plane-wave PAW DFT in our DFT code, with waves that fade out about a cutoff of 510 eV and end at 561, the one k-point (¼, ¼, ¼) and 0.01 eV of Gaussian smearing. A model of springs sketched routes for this step, with its possible partners and the sides from which they meet. A learned potential followed those, and proposed 2 routes. The meta-GGA r²SCAN took a single point at each one's top, and relaxed the ends of each, with all atoms free in a fixed lattice. It ran a climbing-image nudged elastic band of five inner images on 1 of them. The screened hybrid HSE06 then relaxed that route's ends and band again. The values in the double range-separated hybrid HISS and the long-range corrected hybrid LC-ωPBE are single points on HSE06's structures. The values in r²SCAN+rVV10 and the GGA RPBE are single points on r²SCAN's structures. The periodic images of each stage's fitted dipole are removed by this study's own model of layered dielectrics. Every functional's start, top and end were solved with a search for lower electronic states. This is one step at one site of one model, and another mechanism can be lower. The energies have no vibrations, tunnelling or temperature.", "known_errors": "Against 10 measured activation energies of H₂'s reaction with dangling bonds and of the H's loss, with zero-point terms, HSE06 was 0.35 eV off on average (16% of their size). That missed our marks, but beat predicting no change between like cases. The others' mean misses were: HISS 0.36 eV (17%), r²SCAN 0.39 eV (18%). At the Si and Ge of a channel, its barriers counted from H₂ in the gas were on average 0.33 eV too low (21%), and its energies to free an H atom 0.48 eV too high (18%). Some of the measured barriers count from H₂ dissolved in the oxide, which could move that first error by 0.1 eV (6%) either way. Those are all in Si, SiGe, SiC or SiO₂, and no other material's, passivant's or step's energy was checked. In 162 cases drawn at random, a wider search from another seed found a top over 0.1 eV lower in r²SCAN for 11, by up to 1.05 eV (65% of its barrier). In 124 cases, VASP's r²SCAN barrier on the same structures differed by 0.01 eV on average (0.9%). A site alone was relaxed once from the clean stack's structure, with no search for lower forms. ", "conventions": "The reaction energy is the end's less the start's. Each is this route's own local minimum, with the reactants or the products side by side, and their lowest form can lie well under it. Atoms keep their numbers in the clean stack, but for added ones and the site's own H, which follow those, and z runs across the layers. Each near atom is given in one periodic image, so a bond may cross the cell's edge. An IAO charge is an atom's charge in our DFT code's intrinsic atomic orbitals.", "bonds_in_HSE06": {"broken": ["H236–H237"], "formed": ["Si132–H236"]}, "barrier_eV": {"HSE06": 0.46, "HISS": 0.47, "LC-ωPBE": 0.51, "r²SCAN": 0.46, "r²SCAN+rVV10": 0.46, "RPBE": 0.55}, "reverse_barrier_eV": {"HSE06": 0.13, "HISS": 0.21, "LC-ωPBE": 0.24, "r²SCAN": 0.06, "r²SCAN+rVV10": 0.07, "RPBE": 0.02}, "reaction_energy_eV": {"HSE06": 0.33, "HISS": 0.25, "LC-ωPBE": 0.28, "r²SCAN": 0.4, "r²SCAN+rVV10": 0.39, "RPBE": 0.53}, "eV over the neutral dangling bond alone and H₂ in the gas": {"start": {"HSE06": 0.03, "HISS": 0.02, "LC-ωPBE": 0.04, "r²SCAN": -0.02, "r²SCAN+rVV10": -0.11, "RPBE": 0.15}, "top": {"HSE06": 0.49, "HISS": 0.48, "LC-ωPBE": 0.56, "r²SCAN": 0.44, "r²SCAN+rVV10": 0.35, "RPBE": 0.7}, "end": {"HSE06": 0.36, "HISS": 0.27, "LC-ωPBE": 0.32, "r²SCAN": 0.38, "r²SCAN+rVV10": 0.28, "RPBE": 0.68}}, "eV over the neutral passivated site alone and a free H atom": {"start": {"HSE06": -0.29, "HISS": -0.22, "LC-ωPBE": -0.23, "r²SCAN": -0.47, "r²SCAN+rVV10": -0.54, "RPBE": -0.41}, "top": {"HSE06": 0.17, "HISS": 0.24, "LC-ωPBE": 0.28, "r²SCAN": -0.02, "r²SCAN+rVV10": -0.08, "RPBE": 0.14}, "end": {"HSE06": 0.04, "HISS": 0.03, "LC-ωPBE": 0.04, "r²SCAN": -0.08, "r²SCAN+rVV10": -0.15, "RPBE": 0.12}}, "reaction_energy_between_the_separated_parts_eV": {"HSE06": 0.32, "HISS": 0.24, "LC-ωPBE": 0.28, "r²SCAN": 0.45, "r²SCAN+rVV10": 0.43, "RPBE": 0.55}, "agreement_of_the_functionals": {"spread_of_the_barrier": "0.09 eV, or 20% of HSE06's barrier", "all_give_the_reaction_energy_one_sign": true}, "paths": {"HSE06": {"distance_along_it_angstrom": [0.0, 0.55, 0.87, 1.82, 2.59, 3.38, 4.01], "uncorrected_energy_eV": [0.0, 0.01, 0.01, 0.12, 0.46, 0.35, 0.33], "lengths_angstrom": {"Si132–H236": [3.28, 3.04, 2.92, 2.34, 1.59, 1.47, 1.47], "H236–H237": [0.74, 0.75, 0.75, 0.76, 1.15, 2.03, 2.45]}}, "r²SCAN": {"distance_along_it_angstrom": [0.0, 0.65, 1.23, 1.8, 2.39, 3.11, 3.81], "uncorrected_energy_eV": [0.0, 0.01, 0.05, 0.17, 0.46, 0.41, 0.4], "lengths_angstrom": {"Si132–H236": [3.25, 2.92, 2.6, 2.21, 1.6, 1.47, 1.47], "H236–H237": [0.74, 0.75, 0.75, 0.77, 1.14, 1.96, 2.47]}}}, "hydrogen's_vibrations_in_r²SCAN": {"moving_atoms_with_all_others_held": ["H236", "H237"], "harmonic_modes_per_cm": {"start": [90, 149, 224, 232, 274, 4379], "top": ["873i", 190, 290, 915, 961, 1135], "end": [120, 177, 224, 806, 867, 2243], "H₂ in the gas": [4437]}, "zero_point_energy_to_add_eV": {"barrier": {"H": -0.115, "D": -0.081}, "top_over_H₂_in_the_gas": {"H": -0.06, "D": -0.04}, "reverse_barrier": {"H": -0.059, "D": -0.042}, "reaction_energy": {"H": -0.056, "D": -0.04}}}, "rates": {"about": "Estimates as (kT/h) exp(−barrier/kT), with any zero-point term above, and with no entropy or tunnelling. They are for atoms that already lie as at that end, so the supply of a reactant isn't in them. A barrier under 0.15 eV has none, nor has a path with no top between its ends, or an end that is held or that lies over a dip. The isotope ratio is from the harmonic partition functions of the modes above. An error of 0.1 eV is a factor of 18 at 125 °C, and of 6 at 400 °C.", "forward at 125 °C": {"log10_per_second": {"HSE06": 8.6, "HISS": 8.4, "LC-ωPBE": 7.9, "r²SCAN": 8.6, "r²SCAN+rVV10": 8.6, "RPBE": 7.4}, "spread_in_decades": 1.2, "rate_over_that_with_D_for_every_moving_H": 5.1}, "forward at 400 °C": {"log10_per_second": {"HSE06": 10.6, "HISS": 10.5, "LC-ωPBE": 10.2, "r²SCAN": 10.6, "r²SCAN+rVV10": 10.6, "RPBE": 9.9}, "spread_in_decades": 0.7, "rate_over_that_with_D_for_every_moving_H": 3.0}, "reverse at 125 °C": {"log10_per_second": {"HISS": 11.0, "LC-ωPBE": 10.6}, "spread_in_decades": 0.4, "rate_over_that_with_D_for_every_moving_H": 2.2}, "reverse at 400 °C": {"log10_per_second": {"HISS": 12.0, "LC-ωPBE": 11.8}, "spread_in_decades": 0.2, "rate_over_that_with_D_for_every_moving_H": 1.8}}, "electrons_in_HSE06": {"gap of Si, eV": 1.13, "start": {"iao_charges": {"H236": 0.01, "H237": -0.01, "Si132": 1.38}, "hirshfeld_spins": {"Si132": 0.65}, "localised orbitals over the valence edge of Si": [{"eV": -0.56, "spin": "up", "filling": 1.0, "largest_shares": {"Si132": 0.57, "O235": 0.1, "O229": 0.1}}]}, "top": {"iao_charges": {"H236": -0.15, "H237": -0.04, "Si132": 1.57}, "hirshfeld_spins": {"H237": 0.54, "Si132": 0.2, "H236": 0.09}, "localised orbitals over the valence edge of Si": [{"eV": -0.49, "spin": "up", "filling": 1.0, "largest_shares": {"H237": 0.48, "H236": 0.19, "Si132": 0.13}}]}, "end": {"iao_charges": {"H236": -0.18, "H237": 0.01, "Si132": 1.58}, "hirshfeld_spins": {"H237": 0.84}, "localised orbitals over the valence edge of Si": [{"eV": -2.91, "spin": "up", "filling": 1.0, "largest_shares": {"H237": 0.26}}]}}, "ends_in_HSE06": {"start": [{"atom": "H236", "bonds_angstrom": {"H237": 0.745}}, {"atom": "H237", "bonds_angstrom": {"H236": 0.745}}, {"atom": "Si132", "bonds_angstrom": {"O198": 1.62, "O229": 1.631, "O235": 1.633}, "bond_angles_degrees": [107.0, 107.1, 110.5]}], "end": [{"atom": "H236", "bonds_angstrom": {"Si132": 1.468}}, {"atom": "H237", "bonds_angstrom": {}}, {"atom": "Si132", "bonds_angstrom": {"H236": 1.468, "O198": 1.613, "O229": 1.623, "O235": 1.625}, "bond_angles_degrees": [107.3, 107.6, 108.6, 110.7, 110.9, 111.7]}]}, "near_atoms_in_HSE06_angstrom": {"start": {"H237": [0.13, -1.34, 0.06], "H236": [-0.16, -0.72, -0.22], "Si132": [0.48, 2.23, -1.51], "O203": [2.96, 0.79, 0.02], "O207": [-3.03, -0.61, 0.4], "O184": [1.91, 0.59, 2.41], "Si139": [3.01, -0.02, 1.4], "O191": [2.77, -1.58, 1.06], "O214": [-1.49, -1.65, 2.55], "O228": [-2.89, 1.61, -0.75], "O217": [-1.2, -1.82, -2.75], "O186": [1.49, -0.81, -3.11], "O229": [1.31, 1.75, -2.83], "O235": [-0.94, 2.91, -1.93], "Si156": [-2.84, -1.61, 1.66], "O198": [1.36, 3.39, -0.79], "O188": [0.91, -1.54, 3.37], "Si159": [-2.36, 3.06, -1.17], "Si161": [2.33, 0.59, -3.31], "O175": [1.3, -3.8, 0.94], "Si148": [2.79, -3.15, 0.79], "O234": [-2.14, 3.82, 0.25], "Si165": [2.84, 3.79, -0.3]}, "top, those over 0.1 Å from the start": {"H237": [0.0, 0.0, 0.0], "H236": [0.19, 0.97, -0.59]}, "end, those over 0.1 Å from the start": {"H237": [-0.03, -1.29, -0.11], "H236": [0.19, 1.1, -0.62]}}, "run_times": ["r²SCAN relaxation in our DFT code (235 atoms): 43 s on 16 vCPUs (AMD EPYC).", "r²SCAN single point with a search for lower states in our DFT code, 5 runs (234 to 236 atoms): 89 to 209 s each on 16 vCPUs (AMD EPYC, Intel Xeon).", "sketches of the reaction's routes from a model of springs: 3 s on 2 vCPUs (AMD EPYC).", "searches for saddles and their ends with a learned potential, and not DFT (236 atoms): 44 s on one shared H100.", "r²SCAN single point in our DFT code, 2 runs (236 atoms): 69 to 71 s each on 16 vCPUs (AMD EPYC).", "r²SCAN relaxation of a reaction's end in our DFT code, 5 runs (234 to 236 atoms): 99 to 503 s each on 16 vCPUs (AMD EPYC, Intel Xeon).", "r²SCAN elastic band in our DFT code (236 atoms): 1,959 s on 16 vCPUs (Intel Xeon).", "HSE06 relaxation in our DFT code (235 atoms): 224 s on 16 vCPUs (AMD EPYC).", "HSE06 single point with a search for lower states in our DFT code (235 atoms): 28 s on one H200.", "HSE06 relaxation of a reaction's end in our DFT code, 3 runs (234 to 236 atoms): 360 to 1,287 s each on 16 vCPUs (AMD EPYC, Intel Xeon).", "HSE06 elastic band in our DFT code (236 atoms): 4,340 s on 32 vCPUs (Intel Xeon).", "HSE06 single point with a search for lower states in our DFT code, 4 runs (234 to 236 atoms): 507 to 1,853 s each on 32 vCPUs (AMD EPYC, AMD EPYC 9755, Intel Xeon).", "HISS single point with a search for lower states in our DFT code, 4 runs (234 to 236 atoms): 421 to 1,235 s each on 32 vCPUs (AMD EPYC, AMD EPYC 9755).", "HISS single point with a search for lower states in our DFT code (235 atoms): 48 s on one H100.", "RPBE single point with a search for lower states in our DFT code, 5 runs (234 to 236 atoms): 84 to 399 s each on 16 vCPUs (AMD EPYC, Intel Xeon).", "r²SCAN+rVV10 single point with a search for lower states in our DFT code, 5 runs (234 to 236 atoms): 78 to 523 s each on 16 vCPUs (AMD EPYC, Intel Xeon).", "LC-ωPBE single point with a search for lower states in our DFT code, 4 runs (234 to 236 atoms): 1,369 to 2,696 s each on 32 vCPUs (AMD EPYC, AMD EPYC 9755, Intel Xeon).", "LC-ωPBE single point with a search for lower states in our DFT code (235 atoms): 59 s on one H200.", "r²SCAN displacements of hydrogen in our DFT code, 3 runs (236 atoms): 539 to 1,506 s each on 16 vCPUs (AMD EPYC, Intel Xeon)."]}